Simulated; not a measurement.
{"formula": "LiPaVS4", "space_group": "Imma", "property": "refractive index and optical absorption", "method": {"name": "r²SCAN by independent particles, moved to HSE06's gap, without excitons, local fields, phonons or spin–orbit coupling", "program": "dft", "known_error": "We have no test on magnets, and in our tests on 54 other crystals with direct gaps over 1.2 eV, it missed the refractive index measured below the gap by 3% on average."}, "notes": ["HSE06 can open a false gap in a magnetic chalcogenide, pnictide or intermetallic compound of V, Cr, Fe, Co or Ni that is really a metal, or make a real gap far too wide: in one of our tests three times the measured one.", "The onsets share the error of HSE06's gap. In our tests on 44 magnetic insulators of 3d metals, HSE06 missed the measured gap, mostly an edge of absorption, by 0.7 eV on average, and was usually too wide.", "Coordinates of k are in the reciprocal axes of the conventional cell.", "The remaining notes are on the crystal's structure and ground state.", "Few compounds of Pa have been made, so a missing competing phase is likelier than usual.", "With spin–orbit coupling a gap in r²SCAN is usually too narrow, so it needn't be nearer the real one than the gap without.", "r²SCAN can choose the wrong magnetic order, or give one to a crystal that really has none."], "caution": "Some of these results are doubtful; see the notes after them.", "structure": {"cell": {"a": 7.305, "b": 8.141, "c": 10.044}, "sites": [["Li", "4e", 0, 0.25, 0.6525], ["Pa", "4a", 0, 0, 0], ["V", "4c", 0.25, 0.25, 0.25], ["S", "8h", 0, 0.036, 0.2577], ["S", "8i", 0.2396, 0.25, 0]], "relaxed_in": "r²SCAN", "starting_structure": "a calculated one from the Alexandria database"}, "values": {"refractive_index_at_long_wavelengths": 2.6, "electronic_permittivity": 6.75, "refractive_index_at_589_nm": 3.19, "refractive_index_at_589_nm_by_polarisation": {"along a": 3.02, "along b": 3.13, "along c": 3.42}, "birefringence_at_long_wavelengths": 0.167, "birefringence_at_589_nm": 0.405, "abbe_number": null, "onset_of_direct_absorption_at_1_per_μm_eV": 1.98, "onset_above_band_gap_eV": 0.16, "onset_of_direct_absorption_at_10_per_μm_eV": 2.21, "direct_absorption_at_589_nm_per_μm": 6.0, "efficiency_of_an_ideal_solar_cell_0.5_μm_thick_by_direct_absorption_percent": 21.7}, "ground_state": {"method": "r²SCAN", "program": "dft", "energy_above_hull_meV_per_atom": 0, "magnetic_order": "antiferromagnetic"}, "notes_on_the_results": {"notes": ["Every transition is moved up by 1.16 eV, which makes the least direct gap 1.89 eV, as in HSE06. The band gap in HSE06 is 1.82 eV, and without phonons nothing is absorbed between the two.", "The transition across r²SCAN's least direct gap, at the zone-boundary point k = (0.5, 0, 0.5), is forbidden or nearly so: its Kane energy 2|p|²/m is under 0.01 eV. No transition at that point up to 3.0 eV higher has a mean Kane energy of 1 eV.", "Some polarisation reaches 1 per μm at 1.93 eV, and at 2.03 eV all of them do, a spread of 0.10 eV. By axis, it is first reached at 1.93 eV along a, 2.00 eV along b and 2.03 eV along c.", "Up to 9 eV, the mean ε₂, smoothed by 0.1 eV, has peaks of 4.0 at 2.4 eV, 5.1 at 3.0 eV, 7.3 at 5.2 eV and 6.7 at 6.9 eV.", "Light of 589 nm lies above the direct gap, so the index there is the real part of a complex one, which we haven't tested and which can change fast with the wavelength. The mean index doesn't rise from 656 nm to 486, where it is 2.98 and 2.72, so it has no Abbe number.", "Sunlight (AM1.5G) offers 19.1 mA/cm² above the band gap of 1.82 eV, of which a film 500 nm thick on a mirror, with no reflection at its front, absorbs 15.6 by direct transitions. With only the radiative loss of a perfect absorber with that gap, a film's efficiency would be 21.7%. That is as uncertain as the absorption near the edge.", "The shift exceeds the gap that it corrects, so the strength of the absorption near the edge is uncertain. Where that absorption is strong, the index is uncertain too, even at long wavelengths. In a magnet one shift for all transitions is crude, and those within an ion's own shell, which colour many such crystals, are missing. If p, d or f levels of Pa form a band edge, spin–orbit coupling mixes them, which can brighten a weak or forbidden transition, though not one that parity forbids, and can shrink the spread between polarisations. r²SCAN misplaces the f levels of Pa, so the transitions from or to them are unreliable.", "Spin–orbit coupling, which is left out, narrows the band gap by an estimated 0.15 eV, and may move the onsets by as much. The absorption at 589 nm could then be much stronger.", "The remaining notes are on the crystal's structure and ground state.", "Without a U, the gap in r²SCAN of a compound with moments on an open d shell can be several times too narrow."]}, "run_times": {"this_property": ["HSE06 single point with band energies (14 atoms, 3×3×3 k-mesh, bands at 5 k-points, spin-polarised): 3.7 min on 16 vCPUs (Intel Xeon).", "r²SCAN single point with independent-particle optics, 2 runs (14 atoms, 5×5×5 k-mesh, spin-polarised): 30 s (1 k-point for the optics, 55 empty bands) and 9.6 min (91 empty bands, k·p interpolation between the k-points) on 16 vCPUs (Intel Xeon).", "Together these used 3.7 vCPU-hours."]}}